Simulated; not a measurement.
{"formula": "MgTiCoIr", "space_group": "F-43m", "property": "plasma frequency and Fermi velocity", "method": {"name": "r²SCAN", "program": "The DFT code and BoltzTraP2 26.3.1", "known_error": "In our tests on 28 metals, its plasma frequencies missed the measured ones by 13% in the median and were mostly too high, most of all in the magnets Fe and FeSn, at 1.7 and 2.6 times the measured."}, "notes": ["BoltzTraP2 interpolated the bands from 1088 irreducible k-points. The sums over the Fermi surface are at 300 K, without spin–orbit coupling, averaged over magnetic domains. The plasma frequency is Drude's, unscreened. All electrons are taken to have one mean free path λ, which isn't calculated. Correlations that make electrons heavier are left out.", "These are the figures of the magnetic order that is given, and can change much with that order.", "The remaining notes are on the crystal's structure and ground state.", "r²SCAN puts the magnetic metals Cr, Fe and Co too low in energy beside many of their compounds, so one that has been made can seem unstable, most of all where that element is among its competing phases.", "r²SCAN can give a metal moments that are too large, or that the real one lacks, and can choose the wrong order."], "caution": "The crystal's structure or ground state is in some doubt; see the notes after the results.", "values": {"plasma_frequency_eV": 2.87, "rms_fermi_velocity_1e5_m_per_s": 3.69, "resistivity_times_mean_free_path_1e-16_ohm_m2": 23.6}, "structure": {"cell": {"a": 6.07}, "sites": [["Mg", "4a", 0, 0, 0], ["Ti", "4b", 0.5, 0.5, 0.5], ["Co", "4c", 0.25, 0.25, 0.25], ["Ir", "4d", 0.75, 0.75, 0.75]], "relaxed_in": "r²SCAN", "starting_structure": "a calculated one from the Alexandria database"}, "ground_state": {"method": "r²SCAN", "program": "dft", "energy_above_hull_meV_per_atom": 27, "magnetic_order": "antiferromagnetic"}, "notes_on_the_results": {"notes": ["On their own k-mesh, these sums have 0.32 states per eV and atom at the Fermi level.", "The remaining notes are on the crystal's structure and ground state.", "In its magnetic order, a distortion strains the crystal by up to 0.2%, which is averaged out in the structure that is given."]}, "run_times": {"this_property": ["r²SCAN single point with band energies, 8 runs (8 atoms, 768 k-points, spin-polarised): from 22 s (bands at 75 k-points) to 39 s (bands at 432 k-points) on 16 vCPUs (AMD EPYC), summing to 4.1 min.", "BoltzTraP2, band interpolation and Boltzmann transport, 4 runs (8 atoms, 10 bands): from 5 s (180 irreducible k-points) to 19 s (1,088 irreducible k-points) on 4 vCPUs (AMD EPYC), summing to 39 s.", "Together these used 69 vCPU-minutes."]}}